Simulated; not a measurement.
{"formula": "AlF3", "space_group": "Cmcm", "property": "core-level binding energy in X-ray photoemission", "of": {"line": "Al 2p3/2"}, "method": {"name": "HSE06 without the valence electrons' spin–orbit coupling, with a core electron taken out of one atom in a supercell of 96 atoms, and the valence electrons relaxed (ΔSCF)", "program": "dft", "known_error": "In our tests without moments, this calculation in HSE06 missed 25 measured lines of B to Ti by 0.45 eV on average, mostly on the low side."}, "notes": ["The hole leaves the supercell charged. The DFT code adds 1.06 eV for its periodic images, with the electrons' permittivity of 1.8 that it gives in r²SCAN.", "Counted from the valence band's top, an energy tells as much of that top as of the atom's charge, and a spectrum that is counted from the Fermi level would lie higher.", "The sites of Al are numbered as the structure lists them, and a value without a site is the mean over its atoms.", "The energies are the calculation's own, with no measured line to set their scale. In the supercell, the DFT code's search for a lower state of the electrons was off. Satellites, vibrations and surfaces are left out.", "The remaining notes are on the crystal's structure and ground state.", "A real form can lie above another if it is made at high pressure or temperature. DFT can also misrank two forms, as r²SCAN puts rutile above anatase, and hcp Co above bcc.", "The gap of a halide in r²SCAN is typically 25 to 35% too narrow, by our tests."], "structure": {"cell": {"a": 6.927, "b": 11.936, "c": 7.083}, "sites": [["Al", "4a", 0, 0, 0], ["Al", "8d", 0.25, 0.25, 0], ["F", "4c", 0, 0.0274, 0.25], ["F", "8f", 0, 0.2861, 0.0355], ["F", "8g", 0.2223, 0.7269, 0.25], ["F", "16h", 0.1841, 0.1051, 0.5313]], "relaxed_in": "r²SCAN", "starting_structure": "a measured one from the Crystallography Open Database"}, "values": {"binding_energy_from_the_valence_band_top_eV": 70.61, "binding_energy_from_the_valence_band_top_by_site_eV": {"Al1": 70.6, "Al2": 70.62}, "counted_from": "the valence band's top"}, "ground_state": {"method": "r²SCAN", "program": "dft", "energy_above_hull_meV_per_atom": 8, "magnetic_order": "none"}, "notes_on_the_results": {"notes": ["The same calculation in plain r²SCAN gives a mean of 73.29 eV. Part of that difference is the core's own, and alike in all of the element's crystals.", "The remaining notes are on the crystal's structure and ground state.", "The crystal lies 8 meV per atom above another structure of this formula, a measured one (COD 1000467) in space group R-3c."]}, "run_times": {"this_property": ["HSE06 single point (24 atoms, 16 k-points): 11 s on 16 vCPUs (AMD EPYC).", "r²SCAN DFPT permittivity and Born charges with their ground state (24 atoms, 36 k-points, further k-points of its own for the field's response): 9 s on 16 vCPUs (AMD EPYC).", "pydefect, image-charge correction: 2 s on 4 vCPUs (Intel Xeon).", "HSE06 ΔSCF core-level binding energy from a ground state and a spin-polarised core-hole run, 2 runs (96 atoms, 4 k-points): 10 to 41 min each on 32 vCPUs (AMD EPYC).", "r²SCAN single point (24 atoms, 16 k-points): 8 s on 4 vCPUs (AMD EPYC).", "r²SCAN ΔSCF core-level binding energy from a ground state and a spin-polarised core-hole run, 2 runs (96 atoms, 4 k-points): 50 to 68 s each on 16 vCPUs (AMD EPYC).", "Together these used 28 vCPU-hours."]}}